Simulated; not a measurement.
{"formula": "ScGaAl2O6", "space_group": "C2/c", "property": "lattice thermal conductivity", "of": {"temperature_K": 600}, "method": {"name": "the phonons' Boltzmann equation with three-phonon, four-phonon and isotope scattering, and wave-like tunnelling between branches, on forces from r²SCAN", "program": "The DFT code, phono3py 4.13 and FourPhonon 1.3, with our own scripts for the force constants", "known_error": "In our test of r²SCAN near 300 K on 44 crystals that are bonded in three dimensions, it lay typically 13% above single crystals' measured values and 50% above polycrystals', and one in ten was off by a factor of 2."}, "notes": ["The crystal is taken as perfectly ordered, and any mixing of its elements on one kind of site, as in a solid solution, would usually lower the conductivity, and greatly if their masses differ widely.", "The conductivity is a mean over directions, for the perfect lattice as it is at 0 K, whether or not that survives to this temperature.", "The force constants were fitted to the forces in 70 randomly displaced supercells, with Born charges found by perturbation theory with r²SCAN.", "The strongest bonds set the cubic forces' share, which says little of a loosely held atom.", "The carriers' medians are weighted by the heat that each mode carries, and that of the free path needn't be the product of the other two. These medians follow whichever modes still carry the heat, so more scattering can raise them.", "Branches are counted from the lowest at each wavevector.", "The phonons' mesh has 350 wavevectors, and a listed mode's share of the heat is that of all its equivalent wavevectors together. The modes nearest Γ also stand for the longer waves that the mesh misses, so their shares, and those of the lowest frequencies, depend on the mesh.", "Tunnelling between branches is in the conductivity, and is left out of the shares of the heat and of the medians.", "An element's sites are numbered in the order in which the structure lists them.", "Wavevectors q are in the reciprocal axes of the conventional cell.", "The remaining notes are on the crystal's structure and ground state.", "The gap in r²SCAN is typically 20 to 30% too narrow, by our tests."], "values": {"conductivity_W_per_m_K": 4.6, "conductivity_by_axis_W_per_m_K": {"a": 3.8, "b": 4.0, "c": 6.1}, "isotopically_pure_conductivity_W_per_m_K": 4.6, "conductivity_in_100_nm_grains_W_per_m_K": 3.6, "conductivity_by_axis_within_one_100_nm_grain_W_per_m_K": {"a": 3.0, "b": 3.0, "c": 4.7}, "frequency_below_which_heat_is_carried_in_100_nm_grains_cm-1": {"50%": 98, "90%": 416}, "percent_of_heat_by_the_lowest_three_branches_in_100_nm_grains": 66, "lattice_thermal_diffusivity_mm2_per_s": 1.3, "isochoric_heat_capacity_MJ_per_m3_K": 3.51, "heat_carriers": {"median_free_path_nm": 25, "median_speed_km_per_s": 4.4, "median_lifetime_ps": 4.9, "percent_of_heat_capacity_that_carries_half_the_heat": 0.37}, "frequency_below_which_heat_is_carried_cm-1": {"50%": 86, "90%": 337}, "percent_of_heat_by_frequency_cm-1": {"0 to 50": 24, "50 to 100": 38, "100 to 150": 15, "150 to 200": 5, "200 to 250": 3, "250 to 300": 3, "300 to 350": 2, "350 to 400": 2, "400 to 450": 2, "450 to 500": 2, "over 500": 4}, "percent_of_heat_by_branch": {"1": 20, "2": 35, "3": 20, "4": 1, "5": 1, "6": 1, "7 to 60": 21}, "modes_that_carry_the_most_heat": [{"branch": 2, "at": "q = (0, 1/5, 0)", "equivalent_wavevectors": 2, "frequency_cm-1": 40, "speed_km_per_s": 5.4, "lifetime_ps": 39, "percent_of_heat": 5.6}, {"branch": 3, "at": "q = (0, 0, 1/7)", "equivalent_wavevectors": 2, "frequency_cm-1": 86, "speed_km_per_s": 8.9, "lifetime_ps": 9.9, "percent_of_heat": 5.2}, {"branch": 1, "at": "q = (0, 0, 1/7)", "equivalent_wavevectors": 2, "frequency_cm-1": 44, "speed_km_per_s": 4.6, "lifetime_ps": 25, "percent_of_heat": 3.5}, {"branch": 1, "at": "q = (1/5, 1/5, 0)", "equivalent_wavevectors": 4, "frequency_cm-1": 45, "speed_km_per_s": 4.2, "lifetime_ps": 20, "percent_of_heat": 3.2}, {"branch": 2, "at": "q = (1/5, 0, 0)", "equivalent_wavevectors": 2, "frequency_cm-1": 32, "speed_km_per_s": 4.5, "lifetime_ps": 33, "percent_of_heat": 3.1}, {"branch": 2, "at": "q = (0, 0, 1/7)", "equivalent_wavevectors": 2, "frequency_cm-1": 48, "speed_km_per_s": 5.0, "lifetime_ps": 17, "percent_of_heat": 2.8}, {"branch": 2, "at": "q = (1/5, 1/5, −1/7)", "equivalent_wavevectors": 4, "frequency_cm-1": 62, "speed_km_per_s": 4.4, "lifetime_ps": 13, "percent_of_heat": 2.4}, {"branch": 3, "at": "q = (0, 1/5, 1/7)", "equivalent_wavevectors": 4, "frequency_cm-1": 107, "speed_km_per_s": 7.7, "lifetime_ps": 3.8, "percent_of_heat": 2.3}], "heat_capacity_weighted_anharmonic_linewidth_percent_of_frequency": 3.5, "cubic_forces_at_classical_thermal_displacements_percent_of_harmonic": 19, "four_phonon_percent_of_heat_carrying_phonons_scattering": 13, "tunnelling_percent_of_conductivity": 19}, "structure": {"cell": {"a": 9.406, "b": 8.906, "c": 5.142, "beta": 99.63}, "sites": [["Sc", "4e", 0, 0.0984, 0.25], ["Ga", "4e", 0, 0.7178, 0.25], ["Al", "8f", 0.19, 0.4106, 0.2968], ["O", "8f", 0.1105, 0.2637, 0.0979], ["O", "8f", 0.1184, 0.0947, 0.6336], ["O", "8f", 0.1367, 0.4226, 0.6148]], "relaxed_in": "r²SCAN", "starting_structure": "a calculated one from the Alexandria database"}, "ground_state": {"method": "r²SCAN", "program": "dft", "energy_above_hull_meV_per_atom": 64, "magnetic_order": "none"}, "notes_on_the_results": {"notes": ["The conductivity would be 13% higher without four-phonon scattering, and unchanged in the relaxation-time approximation.", "Our own correction for the longest sound waves, which phono3py's mesh samples poorly, gives 16% of the conductivity.", "The grains' walls are taken to scatter every phonon. The conductivity in grains includes 0.90 W/(m K) of tunnelling, which was calculated again with the walls' scattering added to the modes' widths. The values by axis within one grain include tunnelling.", "Tunnelling isn't calculated again for the mean values without four-phonon scattering and with one isotope of each element, but is held at 0.90 W/(m K).", "By the fitted force constants, the lowest optical mode at Γ is 112 cm⁻¹, with 37% of its kinetic energy on Sc, 29% on Ga, 18% on O and 17% on Al; and the lowest mode of the waves that double the cell, at q = (1/2, 1/2, 0), is 97 cm⁻¹, with 32% of its kinetic energy on Ga, 25% on O (11% on O2), 25% on Sc and 19% on Al. A mode can be low because its atoms are heavy, so these shares needn't show which atom is held most loosely.", "A separate calculation of its harmonic spectrum, by frozen waves, found no imaginary mode at its own wavevectors."]}, "run_times": {"this_property": ["Drawing of randomly displaced supercells: 2 s on 4 vCPUs (AMD EPYC).", "r²SCAN single point, 70 runs: from 7 s (60 atoms, 2×2×2 k-mesh) to 22 s (100 atoms, 2×2×2 k-mesh) on 16 vCPUs (AMD EPYC), summing to 14 min.", "r²SCAN single point, 4 runs (60 atoms, 6 k-points): 19 to 21 s each on 4 vCPUs (AMD EPYC), summing to 80 s.", "r²SCAN DFPT permittivity and Born charges with their ground state (20 atoms, 48 k-points, further k-points of its own for the field's response): 15 s on 16 vCPUs (AMD EPYC).", "phono3py and FourPhonon, phonon Boltzmann transport with three-phonon scattering and randomly sampled four-phonon processes, after a fit of force constants to given forces (20 atoms, 350 three-phonon q-points): 8.1 min on 16 vCPUs (AMD EPYC).", "Together these used 6.1 vCPU-hours."]}}